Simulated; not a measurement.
{"formula": "Cu2MgSn3S8", "space_group": "R-3m", "property": "lattice thermal conductivity", "of": {"temperature_K": 300}, "method": {"name": "the phonons' Boltzmann equation with three-phonon, four-phonon and isotope scattering, and wave-like tunnelling between branches, on forces from r²SCAN", "program": "The DFT code, phono3py 4.13 and FourPhonon 1.3, with our own scripts for the force constants", "known_error": "In our test of r²SCAN near 300 K on 7 crystals with such strongly damped phonons, it was typically a factor of 1.4 from the measured value, and mostly too low."}, "notes": ["The crystal is taken as perfectly ordered, and any mixing of its elements on one kind of site, as in a solid solution, would usually lower the conductivity, and greatly if their masses differ widely.", "The conductivity is a mean over directions, for the perfect lattice as it is at 0 K, whether or not that survives to this temperature.", "The force constants were fitted to the forces in 86 randomly displaced supercells, with Born charges found by perturbation theory with r²SCAN.", "The strongest bonds set the cubic forces' share, which says little of a loosely held atom.", "The carriers' medians are weighted by the heat that each mode carries, and that of the free path needn't be the product of the other two. These medians follow whichever modes still carry the heat, so more scattering can raise them.", "Branches are counted from the lowest at each wavevector.", "The phonons' mesh has 729 wavevectors, and a listed mode's share of the heat is that of all its equivalent wavevectors together. The modes nearest Γ also stand for the longer waves that the mesh misses, so their shares, and those of the lowest frequencies, depend on the mesh. The four-phonon rates are sampled at random, so the lifetime and share of a mode that is scattered mostly that way can be far off.", "Tunnelling between branches is in the conductivity, and is left out of the shares of the heat and of the medians.", "Wavevectors q are in the reciprocal axes of the conventional cell.", "The values leave out spin–orbit coupling.", "The remaining notes are on the crystal's structure and ground state.", "r²SCAN puts Cu's and Ag's filled d levels too high, so such a compound's gap is typically 0.6 to 1.1 eV too narrow, and can close."], "caution": "Some of these results are doubtful; see the notes after them.", "structure": {"cell": {"a": 7.408, "c": 17.951}, "sites": [["Cu", "6c", 0, 0, 0.388], ["Mg", "3a", 0, 0, 0], ["Sn", "9d", 0.5, 0, 0.5], ["S", "6c", 0, 0, 0.2509], ["S", "18h", 0.1606, 0.8394, 0.0849]], "relaxed_in": "r²SCAN", "starting_structure": "a guess, made by putting other elements into another crystal's structure, and relaxing or resizing it with learned potentials"}, "values": {"conductivity_W_per_m_K": 1.9, "conductivity_by_axis_W_per_m_K": {"a": 2.0, "b": 2.0, "c": 1.7}, "isotopically_pure_conductivity_W_per_m_K": 1.9, "conductivity_in_100_nm_grains_W_per_m_K": 1.1, "conductivity_by_axis_within_one_100_nm_grain_W_per_m_K": {"a": 1.2, "b": 1.2, "c": 0.98}, "frequency_below_which_heat_is_carried_in_100_nm_grains_cm-1": {"50%": 71, "90%": 238}, "percent_of_heat_by_the_lowest_three_branches_in_100_nm_grains": 48, "lattice_thermal_diffusivity_mm2_per_s": 1.0, "isochoric_heat_capacity_MJ_per_m3_K": 1.85, "heat_carriers": {"median_free_path_nm": 88, "median_speed_km_per_s": 2.5, "median_lifetime_ps": 35, "percent_of_heat_capacity_that_carries_half_the_heat": 0.12}, "frequency_below_which_heat_is_carried_cm-1": {"50%": 31, "90%": 160}, "percent_of_heat_by_frequency_cm-1": {"0 to 25": 39, "25 to 50": 29, "50 to 75": 6, "75 to 100": 6, "100 to 125": 6, "125 to 150": 3, "150 to 175": 1, "175 to 200": 1, "200 to 225": 2, "225 to 250": 3, "over 250": 4}, "percent_of_heat_by_branch": {"1": 17, "2": 49, "3": 5, "4": 1, "5": 1, "6": 1, "7 to 42": 25}, "modes_that_carry_the_most_heat": [{"branch": 2, "at": "q = (1/9, 0, 0)", "equivalent_wavevectors": 6, "frequency_cm-1": 18, "speed_km_per_s": 3.1, "lifetime_ps": 170, "percent_of_heat": 21.7}, {"branch": 2, "at": "q = (0, 1/9, 1/3)", "equivalent_wavevectors": 6, "frequency_cm-1": 27, "speed_km_per_s": 3.0, "lifetime_ps": 87, "percent_of_heat": 9.6}, {"branch": 1, "at": "q = (1/9, 0, 1/3)", "equivalent_wavevectors": 6, "frequency_cm-1": 20, "speed_km_per_s": 2.5, "lifetime_ps": 66, "percent_of_heat": 4.8}, {"branch": 1, "at": "q = (0, 0, 1/3)", "equivalent_wavevectors": 2, "frequency_cm-1": 16, "speed_km_per_s": 2.5, "lifetime_ps": 140, "percent_of_heat": 4.6}, {"branch": 2, "at": "q = (0, 0, 1/3)", "equivalent_wavevectors": 2, "frequency_cm-1": 16, "speed_km_per_s": 2.5, "lifetime_ps": 140, "percent_of_heat": 4.6}, {"branch": 2, "at": "q = (1/9, 1/9, 1/3)", "equivalent_wavevectors": 12, "frequency_cm-1": 35, "speed_km_per_s": 3.1, "lifetime_ps": 17, "percent_of_heat": 3.1}, {"branch": 1, "at": "q = (1/9, 0, 0)", "equivalent_wavevectors": 6, "frequency_cm-1": 15, "speed_km_per_s": 2.6, "lifetime_ps": 35, "percent_of_heat": 3.0}, {"branch": 2, "at": "q = (0, 2/9, 1/3)", "equivalent_wavevectors": 6, "frequency_cm-1": 41, "speed_km_per_s": 2.7, "lifetime_ps": 38, "percent_of_heat": 2.4}], "heat_capacity_weighted_anharmonic_linewidth_percent_of_frequency": 6.1, "that_linewidth_without_four_phonon_scattering_percent": 2.9, "cubic_forces_at_classical_thermal_displacements_percent_of_harmonic": 17, "four_phonon_percent_of_heat_carrying_phonons_scattering": 17, "tunnelling_percent_of_conductivity": 15}, "ground_state": {"method": "r²SCAN", "program": "dft", "energy_above_hull_meV_per_atom": 0, "magnetic_order": "none"}, "notes_on_the_results": {"notes": ["The conductivity would be 44% higher without four-phonon scattering, and unchanged in the relaxation-time approximation. The rise without four-phonon scattering is more than those collisions' share suggests, partly since it rests on modes with little other scattering, which are sampled coarsely.", "Our own correction for the longest sound waves, which phono3py's mesh samples poorly, gives 17% of the conductivity.", "The grains' walls are taken to scatter every phonon. The conductivity in grains includes 0.27 W/(m K) of tunnelling, which was calculated again with the walls' scattering added to the modes' widths. The values by axis within one grain include tunnelling.", "Tunnelling isn't calculated again for the mean values without four-phonon scattering and with one isotope of each element, but is held at 0.28 W/(m K).", "By the fitted force constants, the lowest optical mode at Γ is 61 cm⁻¹, moving the atoms mostly along c, with 81% of its kinetic energy on Cu; and the lowest mode of the waves that double the cell, at q = (1/2, 0, 1/2), is 49 cm⁻¹, moving the atoms mostly along c, with 78% of its kinetic energy on Cu and 18% on Sn. A mode can be low because its atoms are heavy, so these shares needn't show which atom is held most loosely.", "At 300 K its phonons are strongly damped. Heat then also shifts their frequencies, which is left out, and can change the value by a third or more.", "A separate calculation of its harmonic spectrum, by frozen waves, found no imaginary mode at its own wavevectors.", "The remaining notes are on the crystal's structure and ground state.", "The crystal's relaxation moved far from the starting structure."]}, "run_times": {"this_property": ["Drawing of randomly displaced supercells: 2 s on 4 vCPUs (AMD EPYC).", "r²SCAN single point, 90 runs: from 9 s (42 atoms, 9 k-points) to 32 s (70 atoms, 12 k-points) on 16 vCPUs (AMD EPYC), summing to 26 min.", "r²SCAN DFPT permittivity and Born charges with their ground state (14 atoms, 108 k-points, 6×6×6 k-mesh for the density and further k-points of its own for the field's response): 77 s on 16 vCPUs (AMD EPYC).", "phono3py and FourPhonon, phonon Boltzmann transport with three-phonon scattering and randomly sampled four-phonon processes, after a fit of force constants to given forces (14 atoms, 729 three-phonon q-points): 4.9 min on 16 vCPUs (AMD EPYC).", "Together these used 8.5 vCPU-hours."]}}